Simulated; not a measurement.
{"material": "amorphous Ti₄₈Zr₂₉Si₂₃ oxide", "nominal_atomic_percent": {"O": 66.67, "Si": 7.67, "Ti": 16.0, "Zr": 9.67}, "how_its_cells_were_made": "The learned potential PET-MAD-S 1.6 cooled 6 melts of about 100 atoms (starting temperature 3200 to 4200 K) at 71 to 93 K/ps, with its pressure corrected to DFT's, to 45% of their starting temperature, and then to 300 K in a few ps. VASP, in r²SCAN+rVV10 without spin, then relaxed each glass's atoms and volume at 0 K. Springs kept the hot anions from pairing. So fast a quench leaves more disorder than a real glass has, and the composition may really crystallise or unmix.", "cell": "Number 6 of 6. One cell's values scatter about the glass's.", "atoms_in_the_cell": {"O": 66, "Si": 8, "Ti": 16, "Zr": 9}, "structure": {"method": "A learned potential's quench, last relaxed in r²SCAN+rVV10 by our DFT code.", "cubic_cell_side_angstrom": 10.735, "positions_angstrom": {"O": [[0.05, 1.31, 6.26], [1.95, 8.12, 6.86], [0.87, 0.96, 9.05], [7.82, 8.18, 4.06], [4.31, 1.59, 4.78], [6.09, 0.46, 10.19], [2.66, 9.75, 9.06], [8.38, 6.31, 6.45], [10.52, 7.33, 0.96], [10.11, 0.87, 2.37], [6.52, 4.92, 7.56], [3.01, 10.05, 0.95], [3.72, 1.29, 9.75], [7.31, 5.35, 9.99], [4.83, 3.9, 3.41], [4.63, 6.76, 2.81], [0.24, 3.55, 2.24], [10.1, 8.34, 6.04], [4.59, 8.76, 7.4], [8.45, 2.82, 1.59], [4.85, 6.43, 8.59], [8.85, 10.61, 5.22], [2.49, 2.88, 3.21], [1.73, 1.96, 0.9], [1.54, 3.46, 7.59], [4.56, 3.82, 9.19], [2.66, 7.45, 10.45], [5.35, 8.74, 10.13], [10.55, 8.86, 3.12], [3.0, 1.08, 6.95], [0.6, 10.21, 0.34], [4.94, 3.05, 6.76], [0.05, 8.73, 8.75], [7.43, 7.52, 0.55], [1.46, 4.76, 10.38], [9.75, 6.38, 9.16], [5.88, 6.67, 5.68], [8.79, 9.48, 10.45], [6.13, 3.26, 0.71], [9.1, 1.29, 10.57], [3.25, 5.6, 5.4], [1.87, 5.69, 2.46], [4.99, 6.35, 0.37], [7.39, 5.11, 2.54], [2.27, 8.14, 2.42], [7.6, 7.78, 8.52], [9.7, 3.65, 8.94], [1.2, 7.09, 4.56], [3.83, 8.01, 4.86], [5.47, 0.59, 7.2], [0.14, 6.17, 6.93], [9.35, 4.95, 0.69], [1.74, 0.24, 3.19], [9.13, 0.12, 7.93], [2.33, 6.22, 8.32], [6.7, 2.69, 8.94], [9.86, 5.98, 3.28], [7.09, 4.29, 5.19], [9.19, 3.29, 4.12], [4.71, 1.43, 2.35], [8.26, 2.16, 6.34], [6.96, 1.9, 4.05], [7.59, 0.28, 1.91], [5.63, 9.18, 2.11], [5.83, 10.08, 4.52], [3.62, 4.25, 0.95]], "Si": [[7.87, 2.9, 4.95], [0.73, 7.39, 6.06], [4.05, 2.49, 3.44], [5.7, 3.64, 8.04], [9.23, 0.86, 6.49], [6.98, 5.57, 6.15], [8.86, 1.26, 1.46], [4.46, 1.54, 6.39]], "Ti": [[3.02, 6.57, 3.98], [9.96, 10.47, 9.57], [9.08, 4.4, 2.65], [5.33, 2.16, 10.29], [9.14, 7.38, 7.7], [6.35, 6.84, 9.66], [2.15, 0.52, 10.47], [6.1, 0.55, 3.24], [1.3, 9.71, 2.06], [1.37, 1.7, 7.44], [1.83, 4.17, 1.38], [9.06, 6.65, 0.14], [0.98, 1.86, 2.58], [0.42, 6.98, 2.65], [9.29, 9.04, 4.47], [1.77, 8.19, 8.85]], "Zr": [[8.3, 3.48, 10.27], [6.93, 9.56, 0.48], [3.48, 5.5, 9.9], [5.75, 8.17, 4.07], [5.55, 4.91, 1.89], [4.67, 10.21, 8.67], [3.95, 8.18, 1.14], [0.49, 4.86, 8.5], [3.92, 7.03, 6.8]]}}, "density": {"method": "The volume that VASP's r²SCAN+rVV10 gave after the learned potential's quench.", "known_error": "It was 4% from the measured density (root mean square) in 45 oxide glasses and dense films.", "g_per_cm3": 3.85}, "thermal_conductivity": {"method": "Calculated by the harmonic theory of Allen and Feldman, in r²SCAN+rVV10 without spin, by our plane-wave PAW DFT code. That relaxed the cell's atoms again at its volume, to 0.003 eV/Å, and found its force constants by perturbation theory, at 500 eV and Γ. They were interpolated to 4×4×4 wavevectors, with the long-ranged forces of the Born charges. A mode's diffusivity sums its couplings to the others by the heat flux, and we gave that sum's delta function a Gaussian's standard deviation of 1.3 meV, which is four spacings of the lower half of the modes. The modes have Bose–Einstein statistics, and the structure is frozen at every temperature. Anharmonicity, the long free paths of sound waves, any electrons' heat and a film's interfaces are left out.", "known_error": "It usually reads low, and it failed its check on films. For about 55 bulk oxide glasses at room temperature, it gave a median 0.8 of the measured value, and 0.65 to 1.1 for eight in ten. About a quarter of those were measured as diffusivities, which we multiplied by our own heat capacities. For 19 oxide and nitride films the median was 0.8 too, but that range was 0.5 to 1.6, and it predicted the changes between one laboratory's films no better than assuming none. In–Zn and In–Ga–Zn oxides read 0.45 to 0.75, and no oxide of Hf or Zr could be checked. Other temperatures are nearly unchecked, and the cold values can be much lower still, as Si₃N₄'s was at 100 K.", "at_300_k_w_per_m_k": 0.937, "along_x_y_and_z_at_300_k_w_per_m_k": [0.969, 0.937, 0.904], "by_temperature_w_per_m_k": {"100 K": 0.431, "150 K": 0.622, "200 K": 0.762, "250 K": 0.863, "300 K": 0.937, "400 K": 1.03, "500 K": 1.09, "600 K": 1.12}}, "dielectric_response": {"method": "Perturbation theory in r²SCAN+rVV10 by our DFT code, on a shifted 2×2×2 mesh, with the ions' part from the harmonic modes at Γ. One soft mode can dominate that part in a cell.", "known_error": "These weren't themselves checked against measurements. In 356 oxide cells both constants were a median 2% above those of a method in VASP, whose static constant erred by about 25% against measured oxides. That one was 1.6 to 1.8 times too high for five of nine films with much La or Zr, and only 0.4 to 0.6 of the four highest measured constants, those of Nb₂O₅, SrTa₂O₆, LaLuO₃ and a bismuth borate.", "electronic_dielectric_constant": 4.18, "static_dielectric_constant": 16.9, "mean_born_charges_e": {"O": -2.32, "Si": 3.81, "Ti": 4.74, "Zr": 5.2}}, "run_times": ["r²SCAN+rVV10 relaxation, perturbation theory with a field and Allen–Feldman sums in our DFT code (99 atoms): 542 s on 16 vCPUs (AMD EPYC)."]}